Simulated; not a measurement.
{"formula": "Sc2Ta4Al3C3", "space_group": "C2/c", "property": "electric field gradients and quadrupole couplings", "method": {"name": "r²SCAN", "program": "dft", "known_error": "In our tests on 74 crystals, 83 quadrupole couplings of various elements lay typically 10% from the measured ones, and within 25% four times in five, though small ones can be far off."}, "notes": ["The gradients are for atoms at rest. Vzz is the tensor's principal value of largest size. A coupling is the size of eQVzz/h, for the isotope's tabulated quadrupole moment Q (Stone, IAEA, INDC(NDS)-0833, 2021). A site's number counts its element's sites in the structure's order.", "Spin–orbit coupling is left out, which can move the gradients at and beside Ta. In our tests it moved some heavy elements' by next to nothing, and Bi's in Bi₂Se₃ by over half."], "caution": "Some of these results are doubtful; see the notes after them.", "structure": {"cell": {"a": 9.511, "b": 5.486, "c": 14.339, "beta": 103.19}, "sites": [["Sc", "8f", 0.0444, 0.0799, 0.8975], ["Ta", "8f", 0.1113, 0.4075, 0.0821], ["Ta", "8f", 0.2265, 0.4206, 0.418], ["Al", "4e", 0, 0.4407, 0.25], ["Al", "8f", 0.2372, 0.1513, 0.2514], ["C", "4c", 0.25, 0.25, 0], ["C", "8f", 0.0847, 0.2538, 0.4999]], "relaxed_in": "r²SCAN", "starting_structure": "a calculated one from the Open Quantum Materials Database"}, "values": {"sites": {"Sc": {"Vzz_1e21_V_per_m2": 2.87, "asymmetry": 0.3, "isotope": "45Sc", "quadrupole_coupling_size_MHz": 15.3, "highest_NQR_line_MHz": 3.25}, "Ta1": {"Vzz_1e21_V_per_m2": 5.64, "asymmetry": 0.83, "isotope": "181Ta", "quadrupole_coupling_size_MHz": 432, "highest_NQR_line_MHz": 85.8}, "Ta2": {"Vzz_1e21_V_per_m2": 5.69, "asymmetry": 0.71, "isotope": "181Ta", "quadrupole_coupling_size_MHz": 436, "highest_NQR_line_MHz": 88.4}, "Al1": {"Vzz_1e21_V_per_m2": -3.63, "asymmetry": 0.67, "Vzz_axis": "at 88° to its shortest bond (to Al)", "isotope": "27Al", "quadrupole_coupling_size_MHz": 12.9, "highest_NQR_line_MHz": 3.59}, "Al2": {"Vzz_1e21_V_per_m2": -3.75, "asymmetry": 0.7, "Vzz_axis": "at 89° to its shortest bond (to Al)", "isotope": "27Al", "quadrupole_coupling_size_MHz": 13.3, "highest_NQR_line_MHz": 3.7}, "C1": {"Vzz_1e21_V_per_m2": 1.12, "asymmetry": 0.29}, "C2": {"Vzz_1e21_V_per_m2": -0.73, "asymmetry": 0.52}}}, "ground_state": {"method": "r²SCAN", "program": "dft", "energy_above_hull_meV_per_atom": 0, "magnetic_order": "none"}, "notes_on_the_results": {"notes": ["By Löwdin's projections, Al1's p orbital along the axis of Vzz holds 1.05 electrons, and the two across it 0.74 each on average; Al2's p orbital along the axis of Vzz holds 1.05 electrons, and the two across it 0.74 each on average. These counts move charge from anions to cations, so they compare only between sites with like neighbours, and to about 0.03 electron. In our tests such counts followed large changes of a gradient, but not always those of about 10%.", "At Sc, Ta1, Ta2, C1 and C2, a coarser mesh of k-points may change the gradient by up to a quarter, or by 0.04 × 10²¹ V/m² where it is small.", "Where the asymmetry is near 1, Vzz's sign and axis say little."]}, "run_times": {"this_property": ["r²SCAN single point with electric field gradients, 2 runs (24 atoms): 18 s (243 k-points) and 33 s (576 k-points) on 16 vCPUs (AMD EPYC).", "r²SCAN single point (24 atoms, 243 k-points): 38 s on 16 vCPUs (AMD EPYC).", "Together these used 24 vCPU-minutes."]}}